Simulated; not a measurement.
{"formula": "Na3Tm2InSe6", "space_group": "C2/m", "property": "point defect", "of": {"defect": "Tm on In's site"}, "method": {"name": "HSE06 supercell at one k-point, with the atoms held where r²SCAN+rVV10 left them after a search in PBEsol, and corrected for its size, with the 4f electrons of Tm held in the core, as many as Tm³⁺ has", "program": "VASP 6.6.1, with our DFT code for the band gap and the permittivities, and pydefect 0.10.1 for the correction", "known_error": "This sort of defect wasn't checked systematically, but donors' levels deeper than 0.1 eV were 0.3 eV from measured ones on average, and anion vacancies' 0.5 eV; any level at which the 4f shell of Tm gains or loses an electron is missing, and so is any charge that needs one."}, "notes": ["Charges from +2 to −2 were calculated, in a supercell of 48 atoms whose images lie 10.8 Å apart. There, at one mean-value k-point, away from Γ, VASP relaxed 16 defect structures with PBEsol, and then, with r²SCAN+rVV10, the best at each charge that the defect held. A relaxation stops, often at its first step in the second functional, once it is predicted to gain under 4 meV more in the first or 8 meV in the second, and that gain is counted. One that runs out of steps may have up to 50 meV left. The size correction (after Kumagai and Oba) uses a static permittivity of 9.2 to 16.6 by axis.", "An electron that might trap itself beside it wasn't sought. Only the nearest neighbours are listed, so longer bonds may be left out.", "The remaining notes are on the crystal's structure and ground state.", "Tm is calculated as trivalent, with its 4f electrons held in the core, so their moment and levels are left out. Its PAW file is pslibrary's, regenerated with an added f projector that was set by agreement with VASP.", "Tm's empty 4f level may really lie below the conduction band, and narrow the gap.", "The gap in r²SCAN+rVV10 is typically 20 to 30% too narrow, by our tests."], "values": {"host_band_gap_eV": 2.21, "stable_charges": [0], "transition_levels": []}, "structure": {"cell": {"a": 6.973, "b": 12.076, "c": 7.272, "beta": 108.61}, "sites": [["Na", "2a", 0, 0, 0], ["Na", "4g", 0, 0.3342, 0], ["Tm", "4h", 0, 0.1667, 0.5], ["In", "2d", 0, 0.5, 0.5], ["Se", "4i", 0.247, 0, 0.7281], ["Se", "8j", 0.2409, 0.3353, 0.7289]], "relaxed_in": "r²SCAN+rVV10", "starting_structure": "a calculated one from the Alexandria database"}, "ground_state": {"method": "r²SCAN+rVV10", "program": "our DFT code", "energy_above_hull_meV_per_atom": 19, "magnetic_order_without_4f_moments": "none"}, "notes_on_the_results": {"notes": ["VASP then ran HSE06 on one of the defect's structures and on the perfect cell, with the atoms held. Those are the states that were stable in r²SCAN or might become so, and the hybrid hasn't tested any other charge. The valence-band top is the perfect cell's highest level, moved by r²SCAN's step from its k-point to the true top, and the gap of 2.2 eV is HSE06's by our DFT code. The 4f electrons of Tm are held in the core, so any band edge, level or trapping that they would bring is left out.", "The defect is neutral at every Fermi level, with no level found in the gap. No positive state was found to be stable in the gap. No negative state was found to be stable in the gap.", "Counting from the valence-band top, the study from r²SCAN+rVV10's energies, in the same gap, has no level in the gap.", "At a charge of 0, it has 6 Se at 2.81 Å, where In had 6 Se at 2.78 Å."]}, "run_times": {"this_property": ["Our DFT code, r²SCAN single point, 2 runs (12 atoms): 21 s (32 k-points) and 47 s (135 k-points) on 4 vCPUs (Intel Xeon).", "Our DFT code, r²SCAN single point with band energies (12 atoms, 32 k-points, bands at 84 k-points): 12 s on 16 vCPUs (AMD EPYC).", "Our DFT code, r²SCAN single point with band energies, 3 runs (12 atoms): from 13 s (32 k-points, bands at 11 k-points) to 25 s (84 k-points, bands at 4 k-points) on 4 vCPUs (Intel Xeon), summing to 57 s.", "Our DFT code, HSE06 single point with band energies (12 atoms, 36 k-points, bands at 2 k-points): 97 s on 16 vCPUs (AMD EPYC).", "Our DFT code, r²SCAN DFPT Γ-point phonons, permittivity and Born charges with their ground state (12 atoms, 60 k-points, 320-point k-mesh for the field's response in a reduced basis): 15 min on 16 vCPUs (Intel Xeon).", "pydefect, finite-size charge corrections, 17 runs: 1 to 2 s each on 4 vCPUs (AMD EPYC), summing to 31 s.", "Its runs, timed or not, include those on the perfect crystal, and the semilocal search for the defect's structures."]}}